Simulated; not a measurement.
{"formula": "Pt3Te4", "space_group": "R-3m", "property": "lattice thermal conductivity", "of": {"temperature_K": 600}, "method": {"name": "the phonons' Boltzmann equation with three-phonon, four-phonon and isotope scattering but none by electrons, and wave-like tunnelling between branches, on forces from r²SCAN+rVV10", "program": "The DFT code, phono3py 4.13 and FourPhonon 1.3, with our own scripts for the force constants", "known_error": "In our test on six metals, against the lattice's part in published calculations that have the electrons' scattering, three came within 15% and three were about 2 to 4 times too high, and four carbides and nitrides that we checked for their high values were 4 to 9 times too high."}, "notes": ["The conductivity is a mean over directions, for the perfect lattice as it is at 0 K, whether or not that survives to this temperature.", "The force constants were fitted to the forces in 114 randomly displaced supercells, without the long-range forces of Born charges, which need a gap.", "Across weak bonds the value is the least sure: in three layered crystals, other random supercells moved it by 11 to 24%, and the ratio of the best direction to the worst by up to 37%.", "The strongest bonds set the cubic forces' share, which says little of a loosely held atom.", "The carriers' medians are weighted by the heat that each mode carries, and that of the free path needn't be the product of the other two. These medians follow whichever modes still carry the heat, so more scattering can raise them.", "The carriers' speed along a direction is only its part that way, and the figures that name no direction are of the mean.", "Branches are counted from the lowest at each wavevector.", "The phonons' mesh has 1,521 wavevectors, and a listed mode's share of the heat is that of all its equivalent wavevectors together. The modes nearest Γ also stand for the longer waves that the mesh misses, so their shares, and those of the lowest frequencies, depend on the mesh.", "Tunnelling between branches is in the conductivity, and is left out of the shares of the heat and of the medians. Tunnelling isn't calculated again for any figure in grains, with one isotope or without four-phonon scattering.", "The grains' walls are taken to scatter every phonon.", "The heat capacity and the diffusivity too are the vibrations' alone.", "The supercells' electrons are smeared by 0.2 eV, which weakens any anomaly that comes from the Fermi surface.", "Wavevectors q are in the reciprocal axes of the conventional cell.", "The values leave out spin–orbit coupling."], "caution": "Some of these results are doubtful; see the notes after them.", "structure": {"cell": {"a": 3.996, "c": 35.966}, "sites": [["Pt", "3a", 0, 0, 0], ["Pt", "6c", 0, 0, 0.1464], ["Te", "6c", 0, 0, 0.2949], ["Te", "6c", 0, 0, 0.4459]], "relaxed_in": "r²SCAN+rVV10", "starting_structure": "a measured one from the Crystallography Open Database"}, "values": {"conductivity_W_per_m_K": 4.8, "conductivity_by_axis_W_per_m_K": {"a": 6.7, "b": 6.7, "c": 0.87}, "isotopically_pure_conductivity_W_per_m_K": 4.8, "conductivity_in_100_nm_grains_W_per_m_K": 3.5, "lattice_thermal_diffusivity_mm2_per_s": 2.8, "isochoric_heat_capacity_MJ_per_m3_K": 1.73, "heat_carriers": {"median_free_path_nm": 25, "median_speed_km_per_s": 1.7, "median_lifetime_ps": 12, "percent_of_heat_capacity_that_carries_half_the_heat": 4.5}, "heat_carriers_along_the_best_direction": {"median_speed_km_per_s": 1.4, "median_lifetime_ps": 12, "percent_of_heat_capacity_that_carries_half_the_heat": 2.9}, "heat_carriers_along_the_worst_direction": {"median_speed_km_per_s": 0.86, "median_lifetime_ps": 36, "percent_of_heat_capacity_that_carries_half_the_heat": 0.3}, "frequency_below_which_heat_is_carried_cm-1": {"50%": 49, "90%": 87}, "percent_of_heat_by_frequency_cm-1": {"0 to 20": 10, "20 to 40": 28, "40 to 60": 27, "60 to 80": 21, "80 to 100": 8, "100 to 120": 2, "over 120": 3}, "percent_of_heat_by_branch": {"1": 18, "2": 18, "3": 20, "4": 11, "5": 14, "6": 12, "7 to 21": 6}, "modes_that_carry_the_most_heat": [{"branch": 3, "at": "q = (0, 1/13, 1/3)", "equivalent_wavevectors": 6, "frequency_cm-1": 27, "speed_km_per_s": 3.4, "lifetime_ps": 64, "percent_of_heat": 3.0}, {"branch": 3, "at": "q = (1/13, 0, 0)", "equivalent_wavevectors": 6, "frequency_cm-1": 28, "speed_km_per_s": 3.5, "lifetime_ps": 46, "percent_of_heat": 2.6}, {"branch": 3, "at": "q = (0, 1/13, 2/3)", "equivalent_wavevectors": 6, "frequency_cm-1": 28, "speed_km_per_s": 2.8, "lifetime_ps": 57, "percent_of_heat": 1.4}, {"branch": 2, "at": "q = (1/13, 0, 1/3)", "equivalent_wavevectors": 6, "frequency_cm-1": 14, "speed_km_per_s": 1.9, "lifetime_ps": 86, "percent_of_heat": 1.3}, {"branch": 2, "at": "q = (1/13, 0, 0)", "equivalent_wavevectors": 6, "frequency_cm-1": 16, "speed_km_per_s": 2.1, "lifetime_ps": 49, "percent_of_heat": 1.1}, {"branch": 3, "at": "q = (1/13, 0, 1/3)", "equivalent_wavevectors": 6, "frequency_cm-1": 30, "speed_km_per_s": 2.8, "lifetime_ps": 31, "percent_of_heat": 1.0}, {"branch": 2, "at": "q = (1/13, 0, 2/3)", "equivalent_wavevectors": 6, "frequency_cm-1": 14, "speed_km_per_s": 1.6, "lifetime_ps": 110, "percent_of_heat": 0.8}, {"branch": 1, "at": "q = (1/13, 0, 0)", "equivalent_wavevectors": 6, "frequency_cm-1": 13, "speed_km_per_s": 1.9, "lifetime_ps": 44, "percent_of_heat": 0.8}], "heat_capacity_weighted_anharmonic_linewidth_percent_of_frequency": 1.3, "cubic_forces_at_classical_thermal_displacements_percent_of_harmonic": 25, "four_phonon_percent_of_heat_carrying_phonons_scattering": 11, "tunnelling_percent_of_conductivity": 2}, "ground_state": {"method": "r²SCAN+rVV10", "program": "dft", "energy_above_hull_meV_per_atom": 0, "magnetic_order": "none"}, "notes_on_the_results": {"notes": ["Its phonons live so long that scattering by electrons, which is left out, may well dominate. So the conductivity may be several times too high, and fall too fast with temperature.", "In r²SCAN+rVV10 the crystal has no gap, or one of under 0.1 eV. Heat that electrons carry, which is most of a good metal's, is left out, and so is their scattering of phonons. In our test, InAs, InSb and black phosphorus, whose calculated gaps are under 0.1 eV, came within 13% of their measured conductivities. Cu, TiC and θ-TaN came within 15% of the lattice's part in published calculations that have that scattering, but W was 4 times as high. Al was about 2 to 3.5 times as high as published even without it.", "The conductivity would be 18% higher without four-phonon scattering, and 10% lower in the relaxation-time approximation.", "Our own correction for the longest sound waves, which phono3py's mesh samples poorly, gives 6% of the conductivity.", "A separate calculation of its harmonic spectrum, by frozen waves, found no imaginary mode at its own wavevectors."]}, "run_times": {"this_property": ["Drawing of randomly displaced supercells: 1 s on 4 vCPUs (AMD EPYC).", "r²SCAN+rVV10 single point, 118 runs: from 14 s (21 atoms, 32 k-points) to 1.9 min (35 atoms, 24 k-points) on 16 vCPUs, summing to 73 min.", "phono3py and FourPhonon, phonon Boltzmann transport with three-phonon scattering and randomly sampled four-phonon processes, after a fit of force constants to given forces (7 atoms, 1,521 three-phonon q-points): 3.6 min on 16 vCPUs (AMD EPYC).", "Together these used 20 vCPU-hours."]}}